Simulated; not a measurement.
{"formula": "Pd4Se", "space_group": "P-42_1c", "property": "surface energy and work function", "of": {"face": "(1 0 2)", "termination": "Pd, with Se at 0.11 Å beneath it as cut"}, "method": {"name": "r²SCAN on a slab", "program": "dft", "known_error": "In our r²SCAN tests, work functions were 0.2 eV too low on average and up to 0.7 (37 faces of 16 crystals), and five elements' mean surface energies within 21% of measurement; compounds' are untested."}, "notes": ["The surface stress is rough: in our test on one face of a metal, it went from 0.8 to 1.9 N/m with the mesh and the thickness.", "The cut breaks 34.8 Pd–Pd (2.84 to 3.14 Å) and 12.7 Pd–Se (2.47 to 2.51 Å) bonds per nm², for the two new faces together.", "The slab is bare and stoichiometric. A learned potential (PET-OMat) chose its cut and starting positions, from which r²SCAN relaxed it, with its middle held. A reconstruction may have been missed, and no other thickness was tried."], "structure": {"cell": {"a": 5.273, "c": 5.689}, "sites": [["Pd", "8e", 0.1296, 0.2681, 0.3441], ["Se", "2a", 0, 0, 0]], "relaxed_in": "r²SCAN", "starting_structure": "a calculated one from the Materials Project", "slab": {"atoms": 50, "thickness_A": 12.5, "surface_cell": {"a": 5.27, "b": 11.98, "gamma": 90.0}}}, "values": {"surface_energy_J_per_m2": 1.12, "work_function_eV": 4.95, "tensile_surface_stress_averaged_over_directions_N_per_m": 1.5, "outer_atoms_move_out_from_slab_middle_A": {"Pd": -0.6}}, "ground_state": {"method": "r²SCAN", "program": "dft", "energy_above_hull_meV_per_atom": 0, "magnetic_order": "none"}, "run_times": {"this_property": ["The learned potential PET-OMat, screening and relaxations of candidate slabs, 4 runs (at most 112 atoms): from 36 s (1 face) to 6.7 min (13 faces) on 16 vCPUs (AMD EPYC), summing to 9.6 min.", "r²SCAN relaxation in a fixed cell, 5 runs (cell with vacuum): from 7.4 min (30 atoms, 49 k-points, 4 steps) to 25 min (50 atoms, 28 k-points, 5 steps) on 16 vCPUs, summing to 68 min.", "r²SCAN single point, 10 runs: from 28 s (10 atoms, 1,452 k-points) to 8.4 min (60 atoms, 49 k-points, cell with vacuum) on 16 vCPUs, summing to 30 min.", "Together these used 29 vCPU-hours.", "These runs were for 5 cuts of its faces together."]}}